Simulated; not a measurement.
{"formula": "Sc4SnBiTe2", "space_group": "P2/m", "property": "relaxed structure and formation energy", "method": {"name": "r²SCAN+rVV10", "program": "dft"}, "notes": ["A learned potential took the relaxation's first steps, and DFT finished it. No distortion of lower symmetry was looked for, except any that an order of spins or orbitals brings, so the crystal may be unstable against one.", "The values with spin–orbit coupling rest on a further run, with no atom moved. All the others leave it out.", "The hull is built from a list of measured and predicted phases of these elements, in the same method. Most of those were relaxed by a learned potential and then loosely by DFT, which in a few left the potential's cell as it was.", "In our tests the cohesive energies of 22 transition metals missed by 0.4 eV per atom on average, and a compound carries its elements' errors in proportion.", "Without spin–orbit coupling, which lowers free atoms of Tl, Pb, Bi and Po, the cohesive energy is too high.", "The states at the Fermi level are averaged over about 0.1 eV.", "A label such as Sc1 counts that element's sites, in the structure's order.", "Our list of phases has no other structure of this formula, so none was compared."], "structure": {"cell": {"a": 7.23, "b": 4.163, "c": 7.242, "beta": 109.29}, "sites": [["Sc", "2m", 0.2456, 0, 0.7583], ["Sc", "2n", 0.2403, 0.5, 0.2389], ["Sn", "1a", 0, 0, 0], ["Bi", "1e", 0.5, 0.5, 0], ["Te", "1f", 0, 0.5, 0.5], ["Te", "1g", 0.5, 0, 0.5]], "relaxed_in": "r²SCAN+rVV10", "before_relaxation": {"source": "a calculated one from the Alexandria database", "space_group": "P2/m", "cell": {"a": 7.258, "b": 4.193, "c": 7.273, "beta": 109.39}, "sites": [["Sc", "2m", 0.2449, 0, 0.7563], ["Sc", "2n", 0.2408, 0.5, 0.2409], ["Sn", "1a", 0, 0, 0], ["Bi", "1e", 0.5, 0.5, 0], ["Te", "1f", 0, 0.5, 0.5], ["Te", "1g", 0.5, 0, 0.5]]}}, "values": {"formation_energy_eV_per_atom": -1.077, "energy_above_hull_meV_per_atom": 26, "cohesive_energy_eV_per_atom": 4.56, "band_gap_eV": 0.0, "states_at_fermi_level_per_eV_per_atom": 0.3, "unenhanced_sommerfeld_coefficient_mJ_per_K2_per_mol_of_atoms": 0.72, "density_g_per_cm3": 6.16, "volume_Å3_per_atom": 25.71, "magnetic_order": "none", "formation_energy_with_spin_orbit_eV_per_atom": -1.069, "band_gap_with_spin_orbit_eV": 0.0, "states_at_fermi_level_with_spin_orbit_per_eV_per_atom": 0.31, "dimensions_of_bonding": 3, "is_polar": false, "nearest_neighbours_Å": {"Sc–Sn": 2.88, "Sc–Bi": 2.94, "Sc–Te": 2.96}, "neighbours": {"Sc1": "1 Sn at 2.88 Å, 2 Bi at 2.94 Å and 3 Te (2 at 2.96 and 1 at 3.03 Å)", "Sc2": "2 Sn at 2.89 Å, 1 Bi at 2.94 Å and 3 Te (1 at 2.96 and 2 at 3.01 Å)", "Sn": "6 Sc (2 at 2.88 and 4 at 2.89 Å) [octahedron]", "Bi": "6 Sc at 2.94 Å [octahedron]", "Te1": "6 Sc at 2.96 Å [TeSc₆ octahedron]", "Te2": "6 Sc (4 at 3.01 and 2 at 3.03 Å) [TeSc₆ octahedron]"}, "lowest_mixture_of_other_formulas": [{"formula": "Sc5Te6", "space_group": "P-3m1", "share_of_atoms": 0.458, "formation_energy_eV_per_atom": -1.443, "structure_is_by_analogy": true}, {"formula": "Sc5Sn2Bi2", "space_group": "Cmce", "share_of_atoms": 0.25, "formation_energy_eV_per_atom": -0.818, "structure_is_from": "Alexandria"}, {"formula": "Sc6Sn5", "space_group": "Ibam", "share_of_atoms": 0.153, "formation_energy_eV_per_atom": -0.765, "structure_is_from": "the Materials Project"}, {"formula": "ScBi", "space_group": "P6_3/mmc", "share_of_atoms": 0.139, "formation_energy_eV_per_atom": -0.864, "structure_is_from": "our own calculations"}], "energy_above_that_mixture_meV_per_atom": 26}, "notes_on_the_results": {"notes": ["Through its 3 Te, each Sc shares edges with 3 Sc, and corners with 9 Sc (Sc–Te–Sc 87 to 180°). That count leaves out Sn and Bi.", "The formation energy is relative to hcp Sc (ferromagnetic in r²SCAN+rVV10, unlike the real metal; the moments lower that metal by about 40 meV per Sc atom), grey Sn, rhombohedral Bi and trigonal Te.", "No lower state came from starting with parallel spins."], "on_the_method": {"known_error": "On compounds with a large volume per atom in our tests, it missed measured formation enthalpies by 0.06 eV per atom and volumes by 1.7% on average. Its competing phases and elements may have used any of our builds. Put on one zero, their energies agreed within 0.13 meV per atom in nine of ten, but about one magnetic run in fifty ended in another state."}}, "run_times": {"relaxation_and_ground_state": ["The learned potential PET-MAD, first guess at the structure, which DFT may not use (8 atoms): 13 s on 4 vCPUs (AMD EPYC).", "r²SCAN+rVV10 single point, 2 runs (8 atoms): 9 s (48 k-points, spin-polarised) and 11 s (144 k-points, light settings) on 4 vCPUs (AMD EPYC).", "r²SCAN+rVV10 single point, 3 runs (8 atoms): from 5 s to 9 s (both of those: 144 k-points, spin-polarised, light settings) on 16 vCPUs (AMD EPYC), summing to 22 s.", "r²SCAN+rVV10 relaxation (8 atoms, 200 k-points, 5 steps): 13 s on 16 vCPUs (AMD EPYC).", "r²SCAN+rVV10 single point with band energies (8 atoms, 240 k-points, bands at 299 k-points): 15 s on 16 vCPUs (AMD EPYC).", "r²SCAN+rVV10 single point with density of states (8 atoms, 96 k-points, 768-point k-mesh for the density of states): 11 s on 16 vCPUs (AMD EPYC).", "r²SCAN+rVV10+SOC single point with density of states (8 atoms, 96 k-points, 768-point k-mesh for the density of states): 32 s on 16 vCPUs (AMD EPYC).", "Together these used 27 vCPU-minutes."]}}